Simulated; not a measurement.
{"material": "amorphous Hf₀.₅Zr₀.₅O₁.₇₁N₀.₁₉ on 4H-SiC", "family": "amorphous insulators on GaN and silicon carbide", "design": {"channel": "4H-SiC", "host": "Zr", "guest": "Hf", "share": 0.5, "nitrogen": 0.1}, "what": "one periodic stack of amorphous Hf₀.₅Zr₀.₅O₁.₇₁N₀.₁₉ and 4H-SiC(0001), with two interfaces", "formula": "Hf16Zr16C120H24N8O64Si120", "method": "Quenched from the melt with the learned potential PET-MAD, and partly relaxed in r²SCAN with the channel's inner planes held. The barriers use this stack's line-up, HSE06 edges for the channel, and dielectric-dependent PBE0 edges for the vibrating glass. The channel is two mirrored halves, whose backs are capped with hydrogen and face each other across a gap.", "check_against_measurements": {"summary": "Barriers for holes were compared with 18 photoemission values from three groups, mostly of simple oxides on GaN. A change of insulator within one group's values was 0.63 eV off, against 1.03 eV for predicting no change, but among the metal oxides alone it was hardly better than predicting no change. Barriers for electrons failed the same check (1.6 eV off, no better than no change), and oxynitrides, the interface's own dipole and the other properties are unchecked.", "properties": {"barrier for holes": {"bar": "missed, with an error in a change of 0.63 eV, where 0.5 was allowed and predicting no change gives 1.03", "least_change_taken_as_resolved": "0.65 eV"}}, "failed": {"barrier for electrons": "an error in a change of 1.63 eV, against a bar of 0.50 and 1.60 for predicting no change"}}, "known_limit": "Against 12 measured cases on GaN and SiC, ten of this method's conduction edges were within about 0.8 eV, as often high as low. MgO's was about 3 eV too low, and that of an oxide of Al and Ti 1.5 eV too high. So a change in the barrier for electrons between insulators was no better than predicting none.", "caveats": ["By our own rule, a cell is partly crystallised if its cations' strongest Bragg peak is over half a perfect crystal's. Glassy ones have 0.15 to 0.4 of it, and some lie between.", "The hybrid's gaps of these glasses can miss those of real films by about 2 eV either way. Silica's is 9.9 eV against a measured 8.9 (Afanas'ev and Stesmans, 2000), and MgO's barriers on GaN are 2.3 eV for holes and 0.1 for electrons, against a measured 1.2 and 2.8 (Supardan and colleagues, 2019)."], "against_photoemission": "This very pair wasn't compared. In the check's Al₂Hf₂O₇ on 4H-SiC, the insulator's conduction edge over the channel's valence edge is 0.24 eV below one group's measured value, and the barrier for holes is 1.01 eV above one group's measured value. In the check's HfO₂ on 4H-SiC, the insulator's conduction edge over the channel's valence edge is 0.23 eV above one group's measured value, and the barrier for holes is 0.57 eV above one group's measured value. Nitrogen moves the valence edge, and this design may miss by another amount.", "quench_ps": 13.8, "partly_crystallised": false, "strongest_bragg_peak_of_the_cations": 0.31, "barriers_ev": {"electrons": 0.12, "holes": 1.622}, "r2scan_gap_at_one_k_point_ev": 2.531, "largest_force_left_ev_angstrom": 0.103, "structure_from_learned_potential": {"lattice_angstrom": [[9.228, 5.328, 0.0], [-9.228, 5.328, 0.0], [0.0, 0.0, 43.821]], "sites_fractional": [["Si", 0.0043, 0.4979, 0.6271], ["Si", 0.1664, 0.8368, 0.6235], ["Si", 0.0001, 0.9977, 0.6249], ["Si", 0.1692, 0.3307, 0.6248], ["Si", 0.3332, 0.6697, 0.6249], ["Si", 0.3355, 0.167, 0.6256], ["Si", 0.5013, 0.4978, 0.6261], ["Si", 0.6675, 0.8308, 0.625], ["Si", 0.5055, 0.0019, 0.6255], ["Si", 0.6697, 0.3326, 0.6253], ["Si", 0.8328, 0.6657, 0.6261], ["Si", 0.8397, 0.1665, 0.6268], ["C", 0.1667, 0.6673, 0.6109], ["C", 0.3376, 0.0016, 0.6114], ["C", 0.1679, 0.1646, 0.6108], ["C", 0.3353, 0.5013, 0.6121], ["C", 0.5017, 0.8333, 0.6112], ["C", 0.5023, 0.3336, 0.6111], ["C", 0.6657, 0.6642, 0.6112], ["C", 0.8331, 0.9982, 0.6111], ["C", 0.6717, 0.1667, 0.6112], ["C", 0.8375, 0.5004, 0.6122], ["C", 0.9982, 0.8317, 0.6104], ["C", 0.0033, 0.3327, 0.6113], ["Si", 0.1662, 0.6663, 0.5679], ["Si", 0.3345, 0.0007, 0.568], ["Si", 0.1666, 0.1662, 0.5679], ["Si", 0.3338, 0.5003, 0.5682], ["Si", 0.5004, 0.8335, 0.5679], ["Si", 0.5005, 0.3336, 0.5681], ["Si", 0.6663, 0.666, 0.568], ["Si", 0.833, 0.9999, 0.5681], ["Si", 0.6677, 0.1666, 0.5682], ["Si", 0.8344, 0.5002, 0.5686], ["Si", 0.9991, 0.8328, 0.5677], ["Si", 0.0001, 0.3331, 0.5682], ["C", 0.1667, 0.5, 0.5537], ["C", 0.3333, 0.8333, 0.5537], ["C", 0.1667, 1.0, 0.5537], ["C", 0.3333, 0.3333, 0.5537], ["C", 0.5, 0.6667, 0.5537], ["C", 0.5, 0.1667, 0.5537], ["C", 0.6667, 0.5, 0.5537], ["C", 0.8333, 0.8333, 0.5537], ["C", 0.6667, 1.0, 0.5537], ["C", 0.8333, 0.3333, 0.5537], ["C", 0.0, 0.6667, 0.5537], ["C", 0.0, 0.1667, 0.5537], ["Si", 0.1667, 0.5, 0.5105], ["Si", 0.3333, 0.8333, 0.5105], ["Si", 0.1667, 1.0, 0.5105], ["Si", 0.3333, 0.3333, 0.5105], ["Si", 0.5, 0.6667, 0.5105], ["Si", 0.5, 0.1667, 0.5105], ["Si", 0.6667, 0.5, 0.5105], ["Si", 0.8333, 0.8333, 0.5105], ["Si", 0.6667, 1.0, 0.5105], ["Si", 0.8333, 0.3333, 0.5105], ["Si", 0.0, 0.6667, 0.5105], ["Si", 0.0, 0.1667, 0.5105], ["C", 0.1667, 0.6667, 0.4961], ["C", 0.3333, 0.0, 0.4961], ["C", 0.1667, 0.1667, 0.4961], ["C", 0.3333, 0.5, 0.4961], ["C", 0.5, 0.8333, 0.4961], ["C", 0.5, 0.3333, 0.4961], ["C", 0.6667, 0.6667, 0.4961], ["C", 0.8333, 0.0, 0.4961], ["C", 0.6667, 0.1667, 0.4961], ["C", 0.8333, 0.5, 0.4961], ["C", 0.0, 0.8333, 0.4961], ["C", 0.0, 0.3333, 0.4961], ["Si", 0.1667, 0.6667, 0.453], ["Si", 0.3333, 0.0, 0.453], ["Si", 0.1667, 0.1667, 0.453], ["Si", 0.3333, 0.5, 0.453], ["Si", 0.5, 0.8333, 0.453], ["Si", 0.5, 0.3333, 0.453], ["Si", 0.6667, 0.6667, 0.453], ["Si", 0.8333, 0.0, 0.453], ["Si", 0.6667, 0.1667, 0.453], ["Si", 0.8333, 0.5, 0.453], ["Si", 0.0, 0.8333, 0.453], ["Si", 0.0, 0.3333, 0.453], ["C", 1.0, 0.5, 0.4388], ["C", 0.1667, 0.8333, 0.4388], ["C", 0.0, 0.0, 0.4388], ["C", 0.1667, 0.3333, 0.4388], ["C", 0.3333, 0.6667, 0.4388], ["C", 0.3333, 0.1667, 0.4388], ["C", 0.5, 0.5, 0.4388], ["C", 0.6667, 0.8333, 0.4388], ["C", 0.5, 1.0, 0.4388], ["C", 0.6667, 0.3333, 0.4388], ["C", 0.8333, 0.6667, 0.4388], ["C", 0.8333, 0.1667, 0.4388], ["Si", 1.0, 0.5, 0.3955], ["Si", 0.1667, 0.8333, 0.3955], ["Si", 0.0, 0.0, 0.3955], ["Si", 0.1667, 0.3333, 0.3955], ["Si", 0.3333, 0.6667, 0.3955], ["Si", 0.3333, 0.1667, 0.3955], ["Si", 0.5, 0.5, 0.3955], ["Si", 0.6667, 0.8333, 0.3955], ["Si", 0.5, 1.0, 0.3955], ["Si", 0.6667, 0.3333, 0.3955], ["Si", 0.8333, 0.6667, 0.3955], ["Si", 0.8333, 0.1667, 0.3955], ["C", 0.1667, 0.6667, 0.3811], ["C", 0.3333, 0.0, 0.3811], ["C", 0.1667, 0.1667, 0.3811], ["C", 0.3333, 0.5, 0.3811], ["C", 0.5, 0.8333, 0.3811], ["C", 0.5, 0.3333, 0.3811], ["C", 0.6667, 0.6667, 0.3811], ["C", 0.8333, 0.0, 0.3811], ["C", 0.6667, 0.1667, 0.3811], ["C", 0.8333, 0.5, 0.3811], ["C", 0.0, 0.8333, 0.3811], ["C", 0.0, 0.3333, 0.3811], ["H", 0.1667, 0.6667, 0.3567], ["H", 0.3333, 0.0, 0.3567], ["H", 0.1667, 0.1667, 0.3567], ["H", 0.3333, 0.5, 0.3567], ["H", 0.5, 0.8333, 0.3567], ["H", 0.5, 0.3333, 0.3567], ["H", 0.6667, 0.6667, 0.3567], ["H", 0.8333, 0.0, 0.3567], ["H", 0.6667, 0.1667, 0.3567], ["H", 0.8333, 0.5, 0.3567], ["H", 0.0, 0.8333, 0.3567], ["H", 0.0, 0.3333, 0.3567], ["Si", 0.9981, 0.4962, 0.0009], ["Si", 0.1643, 0.8335, 0.0003], ["Si", 0.9965, 0.9984, 0.0011], ["Si", 0.1622, 0.3311, 0.9981], ["Si", 0.3308, 0.6629, 0.9986], ["Si", 0.3279, 0.1687, 0.0012], ["Si", 0.4986, 0.5022, 0.0004], ["Si", 0.6666, 0.8334, 0.9984], ["Si", 0.4973, 0.005, 0.9977], ["Si", 0.6646, 0.3356, 0.0009], ["Si", 0.8338, 0.6657, 0.0009], ["Si", 0.8309, 0.1674, 0.9991], ["C", 0.166, 0.6662, 0.0138], ["C", 0.3308, 0.001, 0.0138], ["C", 0.1619, 0.1663, 0.0145], ["C", 0.3293, 0.4984, 0.0139], ["C", 0.4978, 0.8343, 0.0113], ["C", 0.4969, 0.3341, 0.0149], ["C", 0.6668, 0.668, 0.0143], ["C", 0.8303, 0.0001, 0.0138], ["C", 0.6645, 0.1668, 0.0138], ["C", 0.8333, 0.4996, 0.0146], ["C", 0.9993, 0.8335, 0.0149], ["C", 0.9979, 0.3311, 0.0144], ["Si", 0.1669, 0.6665, 0.0573], ["Si", 0.3331, 0.0002, 0.0572], ["Si", 0.1658, 0.167, 0.0575], ["Si", 0.3321, 0.4997, 0.0571], ["Si", 0.4996, 0.8336, 0.0563], ["Si", 0.4994, 0.3335, 0.0577], ["Si", 0.6667, 0.6672, 0.0573], ["Si", 0.8326, 0.0001, 0.0572], ["Si", 0.6662, 0.1663, 0.0571], ["Si", 0.8333, 0.4998, 0.0577], ["Si", 0.0001, 0.8335, 0.0578], ["Si", 0.9998, 0.3327, 0.0573], ["C", 0.1667, 0.5, 0.0717], ["C", 0.3333, 0.8333, 0.0717], ["C", 0.1667, 1.0, 0.0717], ["C", 0.3333, 0.3333, 0.0717], ["C", 0.5, 0.6667, 0.0717], ["C", 0.5, 0.1667, 0.0717], ["C", 0.6667, 0.5, 0.0717], ["C", 0.8333, 0.8333, 0.0717], ["C", 0.6667, 1.0, 0.0717], ["C", 0.8333, 0.3333, 0.0717], ["C", 0.0, 0.6667, 0.0717], ["C", 0.0, 0.1667, 0.0717], ["Si", 0.1667, 0.5, 0.1149], ["Si", 0.3333, 0.8333, 0.1149], ["Si", 0.1667, 1.0, 0.1149], ["Si", 0.3333, 0.3333, 0.1149], ["Si", 0.5, 0.6667, 0.1149], ["Si", 0.5, 0.1667, 0.1149], ["Si", 0.6667, 0.5, 0.1149], ["Si", 0.8333, 0.8333, 0.1149], ["Si", 0.6667, 1.0, 0.1149], ["Si", 0.8333, 0.3333, 0.1149], ["Si", 0.0, 0.6667, 0.1149], ["Si", 0.0, 0.1667, 0.1149], ["C", 0.1667, 0.6667, 0.1293], ["C", 0.3333, 0.0, 0.1293], ["C", 0.1667, 0.1667, 0.1293], ["C", 0.3333, 0.5, 0.1293], ["C", 0.5, 0.8333, 0.1293], ["C", 0.5, 0.3333, 0.1293], ["C", 0.6667, 0.6667, 0.1293], ["C", 0.8333, 0.0, 0.1293], ["C", 0.6667, 0.1667, 0.1293], ["C", 0.8333, 0.5, 0.1293], ["C", 0.0, 0.8333, 0.1293], ["C", 0.0, 0.3333, 0.1293], ["Si", 0.1667, 0.6667, 0.1724], ["Si", 0.3333, 0.0, 0.1724], ["Si", 0.1667, 0.1667, 0.1724], ["Si", 0.3333, 0.5, 0.1724], ["Si", 0.5, 0.8333, 0.1724], ["Si", 0.5, 0.3333, 0.1724], ["Si", 0.6667, 0.6667, 0.1724], ["Si", 0.8333, 0.0, 0.1724], ["Si", 0.6667, 0.1667, 0.1724], ["Si", 0.8333, 0.5, 0.1724], ["Si", 0.0, 0.8333, 0.1724], ["Si", 0.0, 0.3333, 0.1724], ["C", 1.0, 0.5, 0.1866], ["C", 0.1667, 0.8333, 0.1866], ["C", 0.0, 0.0, 0.1866], ["C", 0.1667, 0.3333, 0.1866], ["C", 0.3333, 0.6667, 0.1866], ["C", 0.3333, 0.1667, 0.1866], ["C", 0.5, 0.5, 0.1866], ["C", 0.6667, 0.8333, 0.1866], ["C", 0.5, 1.0, 0.1866], ["C", 0.6667, 0.3333, 0.1866], ["C", 0.8333, 0.6667, 0.1866], ["C", 0.8333, 0.1667, 0.1866], ["Si", 1.0, 0.5, 0.2298], ["Si", 0.1667, 0.8333, 0.2298], ["Si", 0.0, 0.0, 0.2298], ["Si", 0.1667, 0.3333, 0.2298], ["Si", 0.3333, 0.6667, 0.2298], ["Si", 0.3333, 0.1667, 0.2298], ["Si", 0.5, 0.5, 0.2298], ["Si", 0.6667, 0.8333, 0.2298], ["Si", 0.5, 1.0, 0.2298], ["Si", 0.6667, 0.3333, 0.2298], ["Si", 0.8333, 0.6667, 0.2298], ["Si", 0.8333, 0.1667, 0.2298], ["C", 0.1667, 0.6667, 0.2442], ["C", 0.3333, 0.0, 0.2442], ["C", 0.1667, 0.1667, 0.2442], ["C", 0.3333, 0.5, 0.2442], ["C", 0.5, 0.8333, 0.2442], ["C", 0.5, 0.3333, 0.2442], ["C", 0.6667, 0.6667, 0.2442], ["C", 0.8333, 0.0, 0.2442], ["C", 0.6667, 0.1667, 0.2442], ["C", 0.8333, 0.5, 0.2442], ["C", 0.0, 0.8333, 0.2442], ["C", 0.0, 0.3333, 0.2442], ["H", 0.1667, 0.6667, 0.2686], ["H", 0.3333, 0.0, 0.2686], ["H", 0.1667, 0.1667, 0.2686], ["H", 0.3333, 0.5, 0.2686], ["H", 0.5, 0.8333, 0.2686], ["H", 0.5, 0.3333, 0.2686], ["H", 0.6667, 0.6667, 0.2686], ["H", 0.8333, 0.0, 0.2686], ["H", 0.6667, 0.1667, 0.2686], ["H", 0.8333, 0.5, 0.2686], ["H", 0.0, 0.8333, 0.2686], ["H", 0.0, 0.3333, 0.2686], ["O", 0.2719, 0.1354, 0.7852], ["O", 0.9914, 0.9859, 0.9632], ["Zr", 0.9765, 0.3058, 0.9304], ["Zr", 0.1188, 0.9604, 0.8117], ["Hf", 0.7054, 0.4651, 0.8127], ["O", 0.3196, 0.1735, 0.9634], ["O", 0.6735, 0.9969, 0.711], ["Zr", 0.7974, 0.8079, 0.7734], ["O", 0.4979, 0.4885, 0.6647], ["O", 0.4942, 0.5123, 0.9637], ["O", 0.4806, 0.9867, 0.8689], ["O", 0.0141, 0.5009, 0.9073], ["O", 0.5196, 0.3609, 0.7884], ["O", 0.2416, 0.8666, 0.7937], ["O", 0.6918, 0.3233, 0.8463], ["O", 0.2164, 0.389, 0.7211], ["Hf", 0.3295, 0.3126, 0.6926], ["N", 0.156, 0.3215, 0.9583], ["O", 0.3991, 0.7577, 0.8288], ["O", 0.4878, 0.415, 0.7259], ["Zr", 0.0363, 0.596, 0.8661], ["O", 0.0525, 0.6662, 0.7269], ["N", 0.9738, 0.9335, 0.9016], ["Zr", 0.4495, 0.2058, 0.7544], ["O", 0.9857, 0.2536, 0.7835], ["O", 0.2675, 0.1595, 0.7272], ["N", 0.1633, 0.2867, 0.9025], ["O", 0.022, 0.9626, 0.769], ["O", 0.751, 0.9654, 0.7708], ["O", 0.3261, 0.8008, 0.718], ["Hf", 0.8591, 0.7957, 0.8649], ["O", 0.5226, 0.0661, 0.7785], ["O", 0.096, 0.8243, 0.8512], ["Hf", 0.6912, 0.1605, 0.8687], ["O", 0.134, 0.1463, 0.835], ["Hf", 0.2792, 0.9508, 0.8774], ["Hf", 0.7513, 0.14, 0.7835], ["N", 0.8785, 0.1968, 0.8872], ["O", 0.0053, 0.492, 0.963], ["O", 0.8263, 0.6169, 0.7806], ["O", 0.9891, 0.1361, 0.7194], ["O", 0.2765, 0.4361, 0.835], ["O", 0.6627, 0.8232, 0.6635], ["O", 0.3325, 0.6915, 0.6628], ["Zr", 0.87, 0.4913, 0.7487], ["O", 0.8151, 0.664, 0.663], ["O", 0.2124, 0.7547, 0.8958], ["Hf", 0.6821, 0.1862, 0.6911], ["O", 0.1804, 0.3276, 0.6626], ["O", 0.7557, 0.3398, 0.7823], ["O", 0.0498, 0.5568, 0.7794], ["Hf", 0.1597, 0.6673, 0.9388], ["O", 0.6824, 0.8347, 0.9609], ["Hf", 0.6719, 0.6089, 0.697], ["Zr", 0.4695, 0.6388, 0.8528], ["O", 0.8362, 0.1766, 0.9617], ["N", 0.8558, 0.1694, 0.6663], ["N", 0.5375, 0.464, 0.8447], ["Zr", 0.8201, 0.8019, 0.9362], ["O", 0.7981, 0.7979, 0.7223], ["O", 0.8964, 0.8532, 0.8192], ["O", 0.2714, 0.3657, 0.7807], ["O", 0.6735, 0.7905, 0.8588], ["O", 0.7523, 0.5071, 0.7178], ["Zr", 0.2148, 0.7348, 0.7594], ["O", 0.3352, 0.1777, 0.6625], ["O", 0.8424, 0.5903, 0.8537], ["N", 0.0283, 0.4982, 0.6664], ["O", 0.3382, 0.0699, 0.8364], ["O", 0.8462, 0.6726, 0.9636], ["Zr", 0.85, 0.975, 0.6933], ["O", 0.522, 0.0034, 0.6633], ["O", 0.8604, 0.3178, 0.7217], ["O", 0.4728, 0.3685, 0.9126], ["Hf", 0.1391, 0.4506, 0.7998], ["O", 0.4916, 0.0301, 0.9606], ["Zr", 0.121, 0.1748, 0.7558], ["Hf", 0.6383, 0.4424, 0.8824], ["O", 0.308, 0.622, 0.7708], ["O", 0.6356, 0.257, 0.902], ["Hf", 0.1532, 0.6946, 0.6861], ["Hf", 0.498, 0.198, 0.9381], ["Zr", 0.0249, 0.3312, 0.6936], ["O", 0.3158, 0.6489, 0.9598], ["O", 0.7399, 0.6459, 0.9014], ["Hf", 0.3494, 0.3012, 0.8201], ["O", 0.6688, 0.3223, 0.6622], ["O", 0.6544, 0.3394, 0.964], ["O", 0.159, 0.8225, 0.9623], ["O", 0.5101, 0.6653, 0.7153], ["Hf", 0.4279, 0.538, 0.7529], ["Zr", 0.5007, 0.8279, 0.6938], ["Zr", 0.1358, 0.1081, 0.9286], ["O", 0.6775, 0.0721, 0.8251], ["Hf", 0.445, 0.9577, 0.8191], ["O", 0.3956, 0.5983, 0.8948], ["Zr", 0.3534, 0.4583, 0.9292], ["Zr", 0.0662, 0.2674, 0.8626], ["N", 0.0455, 0.4483, 0.8415], ["O", 0.9893, 0.9897, 0.6618], ["O", 0.301, 0.078, 0.9105], ["O", 0.1594, 0.8427, 0.6607], ["O", 0.5885, 0.6504, 0.7803], ["O", 0.5383, 0.1677, 0.7206]]}, "structure_after_r2scan": {"lattice_angstrom": [[9.228, 5.328, 0.0], [-9.228, 5.328, 0.0], [0.0, 0.0, 43.821]], "sites_fractional": [["Si", 0.0038, 0.4986, 0.6271], ["Si", 0.1658, 0.8368, 0.6237], ["Si", 0.9999, 0.9979, 0.6249], ["Si", 0.1683, 0.3306, 0.6244], ["Si", 0.333, 0.6698, 0.6247], ["Si", 0.3348, 0.1674, 0.6255], ["Si", 0.5011, 0.4978, 0.626], ["Si", 0.6679, 0.8313, 0.6249], ["Si", 0.5049, 0.002, 0.6255], ["Si", 0.6686, 0.3325, 0.6255], ["Si", 0.8325, 0.6653, 0.626], ["Si", 0.839, 0.1668, 0.6269], ["C", 0.1666, 0.6678, 0.6109], ["C", 0.3369, 0.0016, 0.6116], ["C", 0.1673, 0.1646, 0.6107], ["C", 0.335, 0.5013, 0.6122], ["C", 0.5019, 0.8336, 0.6112], ["C", 0.5019, 0.3335, 0.6111], ["C", 0.6658, 0.6645, 0.6113], ["C", 0.8333, 0.9988, 0.6112], ["C", 0.6708, 0.1669, 0.6114], ["C", 0.8364, 0.5, 0.6122], ["C", 0.998, 0.8318, 0.6106], ["C", 0.0028, 0.333, 0.6113], ["Si", 0.166, 0.6663, 0.5679], ["Si", 0.3344, 0.0007, 0.5681], ["Si", 0.1665, 0.166, 0.5678], ["Si", 0.3338, 0.5004, 0.5682], ["Si", 0.5005, 0.8336, 0.5679], ["Si", 0.5004, 0.3335, 0.5681], ["Si", 0.6663, 0.6659, 0.5681], ["Si", 0.8331, 1.0, 0.5681], ["Si", 0.6677, 0.1666, 0.5682], ["Si", 0.8343, 0.5001, 0.5686], ["Si", 0.999, 0.8327, 0.5678], ["Si", 0.9999, 0.3331, 0.5682], ["C", 0.1667, 0.5, 0.5537], ["C", 0.3333, 0.8333, 0.5537], ["C", 0.1667, 1.0, 0.5537], ["C", 0.3333, 0.3333, 0.5537], ["C", 0.5, 0.6667, 0.5537], ["C", 0.5, 0.1667, 0.5537], ["C", 0.6667, 0.5, 0.5537], ["C", 0.8333, 0.8333, 0.5537], ["C", 0.6667, 1.0, 0.5537], ["C", 0.8333, 0.3333, 0.5537], ["C", 0.0, 0.6667, 0.5537], ["C", 0.0, 0.1667, 0.5537], ["Si", 0.1667, 0.5, 0.5105], ["Si", 0.3333, 0.8333, 0.5105], ["Si", 0.1667, 1.0, 0.5105], ["Si", 0.3333, 0.3333, 0.5105], ["Si", 0.5, 0.6667, 0.5105], ["Si", 0.5, 0.1667, 0.5105], ["Si", 0.6667, 0.5, 0.5105], ["Si", 0.8333, 0.8333, 0.5105], ["Si", 0.6667, 1.0, 0.5105], ["Si", 0.8333, 0.3333, 0.5105], ["Si", 0.0, 0.6667, 0.5105], ["Si", 0.0, 0.1667, 0.5105], ["C", 0.1667, 0.6667, 0.4961], ["C", 0.3333, 0.0, 0.4961], ["C", 0.1667, 0.1667, 0.4961], ["C", 0.3333, 0.5, 0.4961], ["C", 0.5, 0.8333, 0.4961], ["C", 0.5, 0.3333, 0.4961], ["C", 0.6667, 0.6667, 0.4961], ["C", 0.8333, 0.0, 0.4961], ["C", 0.6667, 0.1667, 0.4961], ["C", 0.8333, 0.5, 0.4961], ["C", 0.0, 0.8333, 0.4961], ["C", 0.0, 0.3333, 0.4961], ["Si", 0.1667, 0.6667, 0.453], ["Si", 0.3333, 0.0, 0.453], ["Si", 0.1667, 0.1667, 0.453], ["Si", 0.3333, 0.5, 0.453], ["Si", 0.5, 0.8333, 0.453], ["Si", 0.5, 0.3333, 0.453], ["Si", 0.6667, 0.6667, 0.453], ["Si", 0.8333, 0.0, 0.453], ["Si", 0.6667, 0.1667, 0.453], ["Si", 0.8333, 0.5, 0.453], ["Si", 0.0, 0.8333, 0.453], ["Si", 0.0, 0.3333, 0.453], ["C", 1.0, 0.5, 0.4388], ["C", 0.1667, 0.8333, 0.4388], ["C", 0.0, 0.0, 0.4388], ["C", 0.1667, 0.3333, 0.4388], ["C", 0.3333, 0.6667, 0.4388], ["C", 0.3333, 0.1667, 0.4388], ["C", 0.5, 0.5, 0.4388], ["C", 0.6667, 0.8333, 0.4388], ["C", 0.5, 1.0, 0.4388], ["C", 0.6667, 0.3333, 0.4388], ["C", 0.8333, 0.6667, 0.4388], ["C", 0.8333, 0.1667, 0.4388], ["Si", 1.0, 0.5, 0.3955], ["Si", 0.1667, 0.8333, 0.3955], ["Si", 0.0, 0.0, 0.3955], ["Si", 0.1667, 0.3333, 0.3955], ["Si", 0.3333, 0.6667, 0.3955], ["Si", 0.3333, 0.1667, 0.3955], ["Si", 0.5, 0.5, 0.3955], ["Si", 0.6667, 0.8333, 0.3955], ["Si", 0.5, 1.0, 0.3955], ["Si", 0.6667, 0.3333, 0.3955], ["Si", 0.8333, 0.6667, 0.3955], ["Si", 0.8333, 0.1667, 0.3955], ["C", 0.1667, 0.6667, 0.3811], ["C", 0.3333, 0.0, 0.3811], ["C", 0.1667, 0.1667, 0.3811], ["C", 0.3333, 0.5, 0.3811], ["C", 0.5, 0.8333, 0.3811], ["C", 0.5, 0.3333, 0.3811], ["C", 0.6667, 0.6667, 0.3811], ["C", 0.8333, 0.0, 0.3811], ["C", 0.6667, 0.1667, 0.3811], ["C", 0.8333, 0.5, 0.3811], ["C", 0.0, 0.8333, 0.3811], ["C", 0.0, 0.3333, 0.3811], ["H", 0.1667, 0.6667, 0.3567], ["H", 0.3333, 0.0, 0.3567], ["H", 0.1667, 0.1667, 0.3567], ["H", 0.3333, 0.5, 0.3567], ["H", 0.5, 0.8333, 0.3567], ["H", 0.5, 0.3333, 0.3567], ["H", 0.6667, 0.6667, 0.3567], ["H", 0.8333, 0.0, 0.3567], ["H", 0.6667, 0.1667, 0.3567], ["H", 0.8333, 0.5, 0.3567], ["H", 0.0, 0.8333, 0.3567], ["H", 0.0, 0.3333, 0.3567], ["Si", 0.9984, 0.4962, 0.001], ["Si", 0.1645, 0.8331, 0.0004], ["Si", 0.9972, 0.9981, 0.0011], ["Si", 0.1635, 0.3313, 0.998], ["Si", 0.3316, 0.6635, 0.9988], ["Si", 0.3288, 0.1678, 0.0013], ["Si", 0.4991, 0.5019, 0.0006], ["Si", 0.6673, 0.8332, 0.9986], ["Si", 0.4983, 0.0046, 0.998], ["Si", 0.6647, 0.3352, 0.001], ["Si", 0.834, 0.6657, 0.0011], ["Si", 0.832, 0.1675, 0.9993], ["C", 0.1663, 0.6661, 0.0139], ["C", 0.3313, 0.0004, 0.014], ["C", 0.1626, 0.1659, 0.0144], ["C", 0.3303, 0.4988, 0.0139], ["C", 0.4986, 0.8343, 0.0115], ["C", 0.4973, 0.3339, 0.0149], ["C", 0.667, 0.6674, 0.0144], ["C", 0.8312, 0.0002, 0.0138], ["C", 0.6656, 0.1669, 0.0139], ["C", 0.8334, 0.4994, 0.0146], ["C", 0.9996, 0.8332, 0.015], ["C", 0.9988, 0.3314, 0.0144], ["Si", 0.1669, 0.6664, 0.0573], ["Si", 0.3331, 1.0, 0.0572], ["Si", 0.1658, 0.1668, 0.0575], ["Si", 0.3321, 0.4995, 0.0571], ["Si", 0.4998, 0.8335, 0.0563], ["Si", 0.4993, 0.3334, 0.0576], ["Si", 0.6667, 0.667, 0.0573], ["Si", 0.8327, 0.0001, 0.0571], ["Si", 0.6664, 0.1663, 0.0571], ["Si", 0.8333, 0.4997, 0.0576], ["Si", 0.0001, 0.8335, 0.0577], ["Si", 1.0, 0.3327, 0.0573], ["C", 0.1667, 0.5, 0.0717], ["C", 0.3333, 0.8333, 0.0717], ["C", 0.1667, 1.0, 0.0717], ["C", 0.3333, 0.3333, 0.0717], ["C", 0.5, 0.6667, 0.0717], ["C", 0.5, 0.1667, 0.0717], ["C", 0.6667, 0.5, 0.0717], ["C", 0.8333, 0.8333, 0.0717], ["C", 0.6667, 1.0, 0.0717], ["C", 0.8333, 0.3333, 0.0717], ["C", 0.0, 0.6667, 0.0717], ["C", 0.0, 0.1667, 0.0717], ["Si", 0.1667, 0.5, 0.1149], ["Si", 0.3333, 0.8333, 0.1149], ["Si", 0.1667, 1.0, 0.1149], ["Si", 0.3333, 0.3333, 0.1149], ["Si", 0.5, 0.6667, 0.1149], ["Si", 0.5, 0.1667, 0.1149], ["Si", 0.6667, 0.5, 0.1149], ["Si", 0.8333, 0.8333, 0.1149], ["Si", 0.6667, 1.0, 0.1149], ["Si", 0.8333, 0.3333, 0.1149], ["Si", 0.0, 0.6667, 0.1149], ["Si", 0.0, 0.1667, 0.1149], ["C", 0.1667, 0.6667, 0.1293], ["C", 0.3333, 0.0, 0.1293], ["C", 0.1667, 0.1667, 0.1293], ["C", 0.3333, 0.5, 0.1293], ["C", 0.5, 0.8333, 0.1293], ["C", 0.5, 0.3333, 0.1293], ["C", 0.6667, 0.6667, 0.1293], ["C", 0.8333, 0.0, 0.1293], ["C", 0.6667, 0.1667, 0.1293], ["C", 0.8333, 0.5, 0.1293], ["C", 0.0, 0.8333, 0.1293], ["C", 0.0, 0.3333, 0.1293], ["Si", 0.1667, 0.6667, 0.1724], ["Si", 0.3333, 0.0, 0.1724], ["Si", 0.1667, 0.1667, 0.1724], ["Si", 0.3333, 0.5, 0.1724], ["Si", 0.5, 0.8333, 0.1724], ["Si", 0.5, 0.3333, 0.1724], ["Si", 0.6667, 0.6667, 0.1724], ["Si", 0.8333, 0.0, 0.1724], ["Si", 0.6667, 0.1667, 0.1724], ["Si", 0.8333, 0.5, 0.1724], ["Si", 0.0, 0.8333, 0.1724], ["Si", 0.0, 0.3333, 0.1724], ["C", 1.0, 0.5, 0.1866], ["C", 0.1667, 0.8333, 0.1866], ["C", 0.0, 0.0, 0.1866], ["C", 0.1667, 0.3333, 0.1866], ["C", 0.3333, 0.6667, 0.1866], ["C", 0.3333, 0.1667, 0.1866], ["C", 0.5, 0.5, 0.1866], ["C", 0.6667, 0.8333, 0.1866], ["C", 0.5, 1.0, 0.1866], ["C", 0.6667, 0.3333, 0.1866], ["C", 0.8333, 0.6667, 0.1866], ["C", 0.8333, 0.1667, 0.1866], ["Si", 1.0, 0.5, 0.2298], ["Si", 0.1667, 0.8333, 0.2298], ["Si", 0.0, 0.0, 0.2298], ["Si", 0.1667, 0.3333, 0.2298], ["Si", 0.3333, 0.6667, 0.2298], ["Si", 0.3333, 0.1667, 0.2298], ["Si", 0.5, 0.5, 0.2298], ["Si", 0.6667, 0.8333, 0.2298], ["Si", 0.5, 1.0, 0.2298], ["Si", 0.6667, 0.3333, 0.2298], ["Si", 0.8333, 0.6667, 0.2298], ["Si", 0.8333, 0.1667, 0.2298], ["C", 0.1667, 0.6667, 0.2442], ["C", 0.3333, 0.0, 0.2442], ["C", 0.1667, 0.1667, 0.2442], ["C", 0.3333, 0.5, 0.2442], ["C", 0.5, 0.8333, 0.2442], ["C", 0.5, 0.3333, 0.2442], ["C", 0.6667, 0.6667, 0.2442], ["C", 0.8333, 0.0, 0.2442], ["C", 0.6667, 0.1667, 0.2442], ["C", 0.8333, 0.5, 0.2442], ["C", 0.0, 0.8333, 0.2442], ["C", 0.0, 0.3333, 0.2442], ["H", 0.1667, 0.6667, 0.2686], ["H", 0.3333, 0.0, 0.2686], ["H", 0.1667, 0.1667, 0.2686], ["H", 0.3333, 0.5, 0.2686], ["H", 0.5, 0.8333, 0.2686], ["H", 0.5, 0.3333, 0.2686], ["H", 0.6667, 0.6667, 0.2686], ["H", 0.8333, 0.0, 0.2686], ["H", 0.6667, 0.1667, 0.2686], ["H", 0.8333, 0.5, 0.2686], ["H", 0.0, 0.8333, 0.2686], ["H", 0.0, 0.3333, 0.2686], ["O", 0.2735, 0.1344, 0.7844], ["O", 0.9925, 0.986, 0.9631], ["Zr", 0.9793, 0.3063, 0.9306], ["Zr", 0.1228, 0.9607, 0.8116], ["Hf", 0.7123, 0.4633, 0.8131], ["O", 0.3225, 0.1723, 0.9634], ["O", 0.6734, 0.9967, 0.7113], ["Zr", 0.8003, 0.8047, 0.773], ["O", 0.4979, 0.489, 0.6646], ["O", 0.4955, 0.5127, 0.9638], ["O", 0.4852, 0.9863, 0.8688], ["O", 0.017, 0.5035, 0.9074], ["O", 0.5268, 0.353, 0.7891], ["O", 0.2451, 0.8666, 0.7943], ["O", 0.6998, 0.3251, 0.8474], ["O", 0.218, 0.4013, 0.72], ["Hf", 0.3266, 0.3157, 0.6915], ["N", 0.1595, 0.3219, 0.9581], ["O", 0.405, 0.7598, 0.829], ["O", 0.4844, 0.4125, 0.7259], ["Zr", 0.0435, 0.598, 0.8662], ["O", 0.0545, 0.6644, 0.7271], ["N", 0.9766, 0.9343, 0.9019], ["Zr", 0.4456, 0.2122, 0.7525], ["O", 0.9924, 0.2546, 0.7833], ["O", 0.263, 0.1647, 0.7265], ["N", 0.1657, 0.2865, 0.9029], ["O", 0.0252, 0.9606, 0.7688], ["O", 0.7599, 0.9656, 0.7717], ["O", 0.3271, 0.7963, 0.718], ["Hf", 0.8646, 0.7951, 0.8649], ["O", 0.5287, 0.0626, 0.7782], ["O", 0.1004, 0.8279, 0.8517], ["Hf", 0.6959, 0.1598, 0.869], ["O", 0.1387, 0.1453, 0.835], ["Hf", 0.2854, 0.9519, 0.8772], ["Hf", 0.7498, 0.1375, 0.7828], ["N", 0.8844, 0.1995, 0.8875], ["O", 0.0073, 0.4926, 0.9631], ["O", 0.8298, 0.6152, 0.7809], ["O", 0.9902, 0.1388, 0.7193], ["O", 0.285, 0.4358, 0.8342], ["O", 0.665, 0.8255, 0.6634], ["O", 0.3319, 0.6916, 0.6626], ["Zr", 0.8739, 0.4921, 0.7491], ["O", 0.8162, 0.6629, 0.6631], ["O", 0.2174, 0.7571, 0.8963], ["Hf", 0.6803, 0.1866, 0.6913], ["O", 0.1761, 0.3262, 0.6623], ["O", 0.7682, 0.3419, 0.7836], ["O", 0.0555, 0.5579, 0.7794], ["Hf", 0.1615, 0.6683, 0.9389], ["O", 0.6828, 0.8336, 0.9613], ["Hf", 0.6746, 0.608, 0.6969], ["Zr", 0.4731, 0.6374, 0.8527], ["O", 0.8399, 0.177, 0.9617], ["N", 0.8534, 0.1695, 0.6666], ["N", 0.5435, 0.4624, 0.8448], ["Zr", 0.8204, 0.8015, 0.9365], ["O", 0.8007, 0.7977, 0.7219], ["O", 0.8999, 0.85, 0.8189], ["O", 0.2783, 0.3665, 0.7795], ["O", 0.6778, 0.7876, 0.859], ["O", 0.7487, 0.5037, 0.7191], ["Zr", 0.2182, 0.7369, 0.7595], ["O", 0.3343, 0.1794, 0.6625], ["O", 0.8492, 0.5908, 0.8539], ["N", 0.0268, 0.4994, 0.6665], ["O", 0.3447, 0.0727, 0.8362], ["O", 0.8469, 0.673, 0.9638], ["Zr", 0.8511, 0.9765, 0.6934], ["O", 0.5221, 0.0038, 0.6633], ["O", 0.8577, 0.3157, 0.722], ["O", 0.4764, 0.3685, 0.9125], ["Hf", 0.1452, 0.4514, 0.7994], ["O", 0.4937, 0.029, 0.961], ["Zr", 0.1154, 0.1719, 0.7565], ["Hf", 0.6439, 0.4411, 0.8828], ["O", 0.313, 0.6262, 0.7715], ["O", 0.6395, 0.2546, 0.9026], ["Hf", 0.1542, 0.6952, 0.686], ["Hf", 0.5003, 0.1957, 0.9384], ["Zr", 0.0241, 0.3341, 0.6934], ["O", 0.3169, 0.6506, 0.9601], ["O", 0.7472, 0.6461, 0.9015], ["Hf", 0.356, 0.2997, 0.8197], ["O", 0.6671, 0.3225, 0.6625], ["O", 0.654, 0.3384, 0.9641], ["O", 0.1601, 0.8223, 0.9625], ["O", 0.5141, 0.6661, 0.714], ["Hf", 0.4257, 0.5417, 0.7515], ["Zr", 0.5019, 0.8291, 0.6933], ["Zr", 0.1386, 0.1057, 0.9286], ["O", 0.6844, 0.0761, 0.825], ["Hf", 0.4512, 0.9596, 0.8189], ["O", 0.3989, 0.5986, 0.8946], ["Zr", 0.3579, 0.4587, 0.9291], ["Zr", 0.0722, 0.2678, 0.8626], ["N", 0.0562, 0.4504, 0.8417], ["O", 0.9897, 0.991, 0.662], ["O", 0.3038, 0.077, 0.9103], ["O", 0.1588, 0.8422, 0.661], ["O", 0.59, 0.6478, 0.7786], ["O", 0.5321, 0.1583, 0.721]]}, "definitions": "The barrier for holes is the channel's valence edge less the insulator's, and that for electrons is the insulator's conduction edge less the channel's. By our own rule, the glass's valence edge passes over one filled level for every 20 anions, which in oxides usually puts it 0.2 to 0.7 eV under the highest, and with nitrogen can put it further. Its conduction edge passes over up to as many empty levels that are spread over fewer than ten atoms.", "run_times": ["r²SCAN and HSE06 on the channel's crystal (8 atoms): 8 s on 16 vCPUs (Intel Xeon).", "melt, quench and vibrations of the glass with PET-MAD, 6 runs (99 atoms): 913 to 2,389 s each on 4 vCPUs (AMD EPYC, Intel Xeon).", "r²SCAN relaxation of the glass in the DFT code, 6 runs (99 atoms): 178 to 610 s each on 16 vCPUs (Intel Xeon).", "levels of the glass in the DFT code, once with HSE06 and twice with dielectric-dependent PBE0, 6 runs (99 atoms): 324 to 1,142 s each on 16 vCPUs (AMD EPYC, Intel Xeon).", "melt and quench of the insulator on the channel with PET-MAD, 10 runs (272 atoms): 1,339 to 4,068 s each on 16 vCPUs (AMD EPYC).", "r²SCAN relaxation of the stack in the DFT code, 10 runs (368 atoms): 256 to 518 s each on 16 vCPUs (Intel Xeon)."]}